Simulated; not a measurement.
{"material": "Im-3m Nb(110) on P6₃/m Ti₃Se₄(11-20)", "family": "joints between two conductors", "design": {"substrate": "Ti3Se4", "film": "Nb", "fit": 1}, "method": "One abrupt interface between two stoichiometric slabs in vacuum, at 0 K, with the film strained to the substrate. Indices are on the axes of each space group's standard setting. Each crystal was relaxed beforehand in r²SCAN+rVV10 in VASP. The learned potential PET-MAD ranked its faces and endings, and with D3 chose the arrangement, and but for magnetic metals and some other magnets set the film's thinning and inner displacements and each slab's far face, which DFT holds as they are. r²SCAN+rVV10 in our DFT code (PAW, 480 eV, dipole correction) relaxed up to 6 Å on each side of the interface, and the same atoms of each slab alone, for up to three pairs of endings. The values are those of the pair with the highest work of separation less the cost of its two cuts, which is the potential's less what the bare slabs gain in DFT.", "check_against_measurements": {"summary": "The works were compared with published values for 30 pairs. The 6 pairs of solid elements, whose values rest on estimated surface energies, were 0.27 J/m² off (root mean square), but the 24 of a metal on a carbide, nitride or boride, mostly measured as liquid drops and then raised by 28% (the median by which the solid metals' calculated surface energies exceed their liquids' measured surface tensions), were 1.3 J/m² too high on average, and their differences hardly beat predicting none (1.15 against 1.26 J/m²). The work functions of 41 faces, nearly all of elements, were 0.31 eV off, and 0.11 eV too low on average. Works between other compounds, and the distance, are unchecked. About a fifth of the library was added after this comparison: most of its magnets, ordered alloys and semimetals, every crystal of over 24 atoms, and those with Pr, Nd or a noble gas.", "properties": {"work of separation": {"bar": "missed, with an error in a change of 1.18 J/m², against a bar of 0.45 and 1.44 for predicting no change", "least_change_taken_as_resolved": "1.45 J/m²"}, "contact potential": {"bar": "missed, with an error in a change of 0.41 eV, against a bar of 0.30 and 0.82 for predicting no change", "least_change_taken_as_resolved": "0.45 eV"}}}, "warnings": ["Nothing tests how far the two crystals would react in time, or whether this interface could be grown. Other faces, endings or oxygen contents can give very different values."], "substrate": {"formula": "Ti3Se4", "space_group": "P6_3/m", "lattice_lengths_A": [9.857, 9.857, 3.568], "face": "(11-20)", "cells_in_the_ending": 1, "outer_planes_before_relaxing": "Se, Ti at 0.8 Å, TiSe at 1.2 Å, TiSe₂ at 1.9 Å (the cut goes through a plane of Se₂, and leaves it partly filled, with Se)", "on_the_relaxed_bare_face": "each element's outermost atom lies at a depth of 0.0 Å for Se and 1.1 Å for Ti", "bare_work_function_eV": 4.46}, "film": {"formula": "Nb", "space_group": "Im-3m", "lattice_lengths_A": [3.294, 3.294, 3.294], "face": "(110)", "cells_in_the_ending": 1, "outer_planes_before_relaxing": "Nb, Nb at 2.3 Å", "note": "The lattice lengths are the unstrained crystal's, and the bare levels the strained film's.", "bare_work_function_eV": 4.7}, "fit": "16 cells of Nb(110) on 2 of Ti₃Se₄(11-20), with [3-31] along [0001], in 121.8 Å² and 164 atoms; the film is strained by +1.8% and −2.6% in the plane and +0.8% along its normal", "values": {"work_of_separation_J_per_m2": 2.11, "shortest_distance_across_A": 2.53, "contact_potential_eV": 0.24}, "standard_errors": {}, "definitions": {"work_of_separation_J_per_m2": "The energy to part the interface into two relaxed slabs, with the film still strained.", "shortest_distance_across_A": "The shortest distance between an atom of the substrate and one of the film.", "contact_potential_eV": "The film's work function less the substrate's, on the bare faces that join."}, "search": ["the learned potential PET-MAD, with D3's dispersion, relaxed 32 placings, and has a work of separation of 2.26 J/m² for this one", "Ti₃Se₄ ends, before relaxing and in one cell of its face, in Se, Ti at 0.8 Å, TiSe at 1.2 Å, TiSe₂ at 1.9 Å (the cut goes through a plane of Se₂, and leaves it partly filled, with Se)"], "other_endings": [], "bonding": "shortest distance across 2.53 Å (Nb–Se, the film's atom first); contacts within 1.17 times their covalent radii and 0.7 Å of both atoms' shortest: Nb–Se 18.9 per nm² at 2.53–3.12 Å, Nb–Ti 12.3 per nm² at 2.75–3.37 Å", "structure": {"cell_A": [[7.136, 0.0, 0.0], [0.0, 17.073, 0.0], [0.0, 0.0, 38.4]], "symbols": "Se Ti Ti Se Se Ti Se Se Ti Se Se Ti Ti Se Se Ti Ti Se Se Ti Se Se Ti Se Se Ti Ti Se Se Ti Ti Se Se Ti Se Se Ti Se Se Ti Ti Se Se Ti Ti Se Se Ti Se Se Ti Se Se Ti Ti Se Se Ti Ti Se Se Ti Se Se Ti Se Se Ti Ti Se Se Ti Ti Se Se Ti Se Se Ti Se Se Ti Ti Se Nb Nb Nb Nb Nb Nb Nb Nb Nb Nb Nb Nb Nb Nb Nb Nb Nb Nb Nb Nb Nb Nb Nb Nb Nb Nb Nb Nb Nb Nb Nb Nb Nb Nb Nb Nb Nb Nb Nb Nb Nb Nb Nb Nb Nb Nb Nb Nb Nb Nb Nb Nb Nb Nb Nb Nb Nb Nb Nb Nb Nb Nb Nb Nb Nb Nb Nb Nb Nb Nb Nb Nb Nb Nb Nb Nb Nb Nb Nb Nb", "substrate_atoms": 84, "positions_from_the_learned_potential_A": [[2.67, 2.79, 6.66], [0.89, 1.24, 7.77], [0.89, 4.06, 8.18], [2.67, 11.96, 7.98], [2.68, 16.48, 7.8], [2.67, 14.22, 8.89], [2.67, 5.82, 8.68], [0.89, 2.33, 9.98], [0.89, 11.78, 9.8], [0.89, 9.04, 9.94], [0.89, 14.28, 10.56], [2.67, 4.1, 10.59], [2.68, 7.46, 10.89], [0.89, 5.7, 11.66], [2.67, 11.41, 11.67], [0.89, 9.66, 12.43], [0.89, 12.9, 12.79], [2.68, 3.0, 12.92], [2.68, 8.12, 13.39], [2.68, 5.48, 13.55], [2.68, 14.5, 13.65], [0.89, 11.11, 14.63], [0.89, 3.05, 14.73], [0.89, 0.42, 14.89], [0.89, 5.54, 15.36], [2.68, 12.71, 15.49], [2.68, 15.98, 15.85], [0.88, 14.25, 16.62], [2.68, 2.82, 16.61], [0.88, 1.12, 17.32], [0.9, 4.33, 17.7], [2.72, 11.65, 17.94], [2.64, 16.72, 18.29], [2.64, 14.12, 18.51], [2.65, 6.11, 18.17], [0.86, 2.54, 19.8], [0.97, 11.89, 19.71], [0.95, 9.44, 19.91], [0.87, 14.33, 20.45], [2.74, 4.29, 20.02], [2.52, 7.6, 20.31], [0.93, 5.79, 20.96], [6.24, 2.79, 6.66], [4.46, 1.24, 7.77], [4.46, 4.06, 8.18], [6.24, 11.96, 7.98], [6.24, 16.48, 7.8], [6.24, 14.22, 8.89], [6.24, 5.82, 8.68], [4.46, 2.33, 9.98], [4.46, 11.78, 9.8], [4.46, 9.04, 9.94], [4.46, 14.28, 10.56], [6.24, 4.1, 10.59], [6.24, 7.46, 10.89], [4.46, 5.7, 11.66], [6.24, 11.41, 11.67], [4.46, 9.66, 12.43], [4.46, 12.9, 12.79], [6.24, 3.0, 12.92], [6.24, 8.12, 13.39], [6.24, 5.48, 13.55], [6.24, 14.5, 13.65], [4.46, 11.11, 14.63], [4.46, 3.05, 14.73], [4.46, 0.42, 14.89], [4.46, 5.54, 15.36], [6.24, 12.71, 15.49], [6.24, 15.98, 15.86], [4.46, 14.25, 16.62], [6.24, 2.83, 16.61], [4.46, 1.08, 17.34], [4.47, 4.38, 17.7], [6.23, 11.69, 18.01], [6.27, 16.72, 18.32], [6.25, 14.16, 18.54], [6.29, 6.13, 18.16], [4.46, 2.47, 19.67], [4.43, 12.13, 19.75], [4.6, 9.6, 20.43], [4.4, 14.74, 20.22], [6.14, 4.38, 20.04], [6.42, 7.57, 20.3], [4.43, 6.13, 20.76], [3.26, 13.53, 31.74], [3.71, 15.14, 29.5], [3.27, 13.54, 27.13], [3.71, 15.14, 24.68], [3.24, 13.49, 22.23], [5.94, 14.6, 31.74], [6.39, 16.21, 29.5], [5.94, 14.61, 27.13], [6.38, 16.2, 24.71], [5.94, 14.59, 22.32], [1.48, 15.67, 31.74], [1.93, 0.2, 29.5], [1.48, 15.67, 27.13], [1.95, 0.21, 24.72], [1.49, 15.8, 22.5], [4.16, 16.74, 31.74], [4.6, 1.27, 29.5], [4.16, 16.74, 27.13], [4.6, 1.22, 24.68], [4.17, 16.71, 22.28], [6.83, 0.73, 31.74], [0.14, 2.33, 29.5], [6.84, 0.73, 27.13], [0.11, 2.23, 24.75], [6.81, 0.71, 22.32], [2.37, 1.8, 31.74], [2.82, 3.4, 29.5], [2.38, 1.8, 27.13], [2.79, 3.29, 24.78], [2.38, 1.77, 22.18], [5.05, 2.86, 31.74], [5.5, 4.47, 29.5], [5.05, 2.87, 27.13], [5.49, 4.37, 24.84], [4.98, 2.78, 22.35], [0.59, 3.93, 31.74], [1.04, 5.53, 29.5], [0.59, 3.94, 27.13], [1.03, 5.46, 24.95], [0.55, 3.71, 22.5], [3.26, 5.0, 31.74], [3.71, 6.6, 29.5], [3.27, 5.0, 27.13], [3.71, 6.58, 24.93], [3.19, 5.02, 22.69], [5.94, 6.07, 31.74], [6.39, 7.67, 29.5], [5.94, 6.07, 27.13], [6.37, 7.72, 24.91], [6.03, 5.99, 22.75], [1.48, 7.13, 31.74], [1.93, 8.74, 29.5], [1.48, 7.14, 27.13], [1.98, 8.89, 24.88], [1.45, 7.29, 22.92], [4.16, 8.2, 31.74], [4.6, 9.8, 29.5], [4.16, 8.2, 27.13], [4.62, 9.88, 24.78], [4.19, 8.16, 22.61], [6.83, 9.27, 31.74], [0.14, 10.87, 29.5], [6.84, 9.27, 27.13], [0.13, 10.9, 24.75], [6.87, 9.34, 22.38], [2.37, 10.33, 31.74], [2.82, 11.94, 29.5], [2.38, 10.34, 27.13], [2.81, 11.97, 24.7], [2.39, 10.34, 22.18], [5.05, 11.4, 31.74], [5.5, 13.0, 29.5], [5.05, 11.4, 27.13], [5.47, 13.05, 24.75], [5.02, 11.4, 22.45], [0.59, 12.47, 31.74], [1.04, 14.07, 29.5], [0.59, 12.47, 27.13], [1.04, 14.09, 24.73], [0.58, 12.51, 22.45]], "relaxed_positions_A": [[2.67, 2.79, 6.66], [0.89, 1.24, 7.77], [0.89, 4.06, 8.18], [2.67, 11.96, 7.98], [2.68, 16.48, 7.8], [2.67, 14.22, 8.89], [2.67, 5.82, 8.68], [0.89, 2.33, 9.98], [0.89, 11.78, 9.8], [0.89, 9.04, 9.94], [0.89, 14.28, 10.56], [2.67, 4.1, 10.59], [2.68, 7.46, 10.89], [0.89, 5.7, 11.66], [2.67, 11.41, 11.67], [0.89, 9.66, 12.43], [0.89, 12.9, 12.79], [2.68, 3.0, 12.92], [2.68, 8.12, 13.39], [2.68, 5.48, 13.55], [2.68, 14.5, 13.65], [0.89, 11.11, 14.63], [0.89, 3.05, 14.73], [0.89, 0.42, 14.89], [0.89, 5.54, 15.36], [2.68, 12.71, 15.49], [2.68, 15.94, 15.84], [0.89, 14.24, 16.6], [2.68, 2.83, 16.6], [0.88, 1.17, 17.32], [0.9, 4.28, 17.68], [2.74, 11.66, 17.99], [2.64, 16.73, 18.27], [2.64, 14.14, 18.5], [2.65, 6.05, 18.22], [0.85, 2.58, 19.77], [0.98, 11.9, 19.76], [0.96, 9.47, 19.97], [0.84, 14.34, 20.46], [2.8, 4.26, 20.11], [2.48, 7.62, 20.35], [0.94, 5.75, 21.0], [6.24, 2.79, 6.66], [4.46, 1.24, 7.77], [4.46, 4.06, 8.18], [6.24, 11.96, 7.98], [6.24, 16.48, 7.8], [6.24, 14.22, 8.89], [6.24, 5.82, 8.68], [4.46, 2.33, 9.98], [4.46, 11.78, 9.8], [4.46, 9.04, 9.94], [4.46, 14.28, 10.56], [6.24, 4.1, 10.59], [6.24, 7.46, 10.89], [4.46, 5.7, 11.66], [6.24, 11.41, 11.67], [4.46, 9.66, 12.43], [4.46, 12.9, 12.79], [6.24, 3.0, 12.92], [6.24, 8.12, 13.39], [6.24, 5.48, 13.55], [6.24, 14.5, 13.65], [4.46, 11.11, 14.63], [4.46, 3.05, 14.73], [4.46, 0.42, 14.89], [4.46, 5.54, 15.36], [6.24, 12.71, 15.49], [6.24, 15.94, 15.85], [4.46, 14.25, 16.62], [6.24, 2.84, 16.6], [4.46, 1.13, 17.32], [4.46, 4.31, 17.71], [6.22, 11.7, 18.06], [6.27, 16.73, 18.29], [6.27, 14.17, 18.49], [6.29, 6.06, 18.21], [4.47, 2.45, 19.66], [4.44, 12.16, 19.86], [4.61, 9.62, 20.52], [4.4, 14.75, 20.26], [6.07, 4.38, 20.17], [6.45, 7.56, 20.32], [4.42, 6.19, 20.79], [3.25, 13.49, 31.8], [3.7, 15.09, 29.56], [3.26, 13.5, 27.2], [3.7, 15.09, 24.78], [3.21, 13.47, 22.3], [5.93, 14.56, 31.8], [6.38, 16.16, 29.56], [5.93, 14.56, 27.2], [6.36, 16.15, 24.79], [5.92, 14.58, 22.39], [1.47, 15.63, 31.8], [1.92, 0.16, 29.56], [1.47, 15.63, 27.2], [1.96, 0.17, 24.83], [1.48, 15.77, 22.53], [4.15, 16.69, 31.8], [4.59, 1.22, 29.56], [4.15, 16.7, 27.2], [4.61, 1.19, 24.79], [4.14, 16.66, 22.39], [6.82, 0.69, 31.8], [0.13, 2.29, 29.56], [6.82, 0.69, 27.2], [0.12, 2.2, 24.84], [6.82, 0.67, 22.45], [2.36, 1.75, 31.8], [2.81, 3.36, 29.56], [2.36, 1.76, 27.2], [2.81, 3.27, 24.86], [2.42, 1.72, 22.29], [5.04, 2.82, 31.8], [5.48, 4.42, 29.56], [5.04, 2.82, 27.2], [5.52, 4.35, 24.91], [5.01, 2.76, 22.43], [0.58, 3.89, 31.8], [1.02, 5.49, 29.56], [0.58, 3.89, 27.2], [1.04, 5.43, 25.03], [0.6, 3.69, 22.58], [3.25, 4.95, 31.8], [3.7, 6.56, 29.56], [3.26, 4.96, 27.2], [3.69, 6.53, 24.98], [3.27, 4.95, 22.73], [5.93, 6.02, 31.8], [6.38, 7.62, 29.56], [5.93, 6.03, 27.2], [6.35, 7.68, 24.96], [6.04, 5.99, 22.77], [1.47, 7.09, 31.8], [1.92, 8.69, 29.56], [1.47, 7.09, 27.2], [1.95, 8.85, 24.94], [1.44, 7.27, 22.96], [4.15, 8.16, 31.8], [4.59, 9.76, 29.56], [4.15, 8.16, 27.2], [4.58, 9.84, 24.86], [4.16, 8.15, 22.67], [6.82, 9.22, 31.8], [0.13, 10.83, 29.56], [6.82, 9.23, 27.2], [0.1, 10.88, 24.8], [6.85, 9.32, 22.44], [2.36, 10.29, 31.8], [2.81, 11.89, 29.56], [2.36, 10.29, 27.2], [2.79, 11.94, 24.77], [2.34, 10.34, 22.28], [5.04, 11.36, 31.8], [5.48, 12.96, 29.56], [5.04, 11.36, 27.2], [5.48, 13.02, 24.82], [5.02, 11.41, 22.52], [0.58, 12.42, 31.8], [1.02, 14.03, 29.56], [0.58, 12.43, 27.2], [1.04, 14.05, 24.8], [0.53, 12.47, 22.49]], "largest_force_eV_per_A": 0.075}, "run_times": ["structure search with the learned potential PET-MAD and D3 (164 atoms): 282 s on 16 vCPUs (AMD EPYC).", "r²SCAN+rVV10 relaxation of a slab in our DFT code, 3 runs (80 to 164 atoms): 46 to 444 s each on 16 vCPUs (AMD EPYC, Intel Xeon).", "r²SCAN+rVV10 single point of a slab in our DFT code (164 atoms): 190 s on 60 vCPUs (AMD EPYC).", "r²SCAN+rVV10 single point of a slab in our DFT code, 2 runs (80 to 84 atoms): 71 to 115 s each on 16 vCPUs (AMD EPYC, Intel Xeon)."]}